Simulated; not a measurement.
{"formula": "Sb2Po2Se", "space_group": "R-3m", "property": "band gap", "method": {"name": "HSE06, without phonons or spin–orbit coupling, but for the values that name the coupling", "program": "dft", "known_error": "In our tests HSE06 closed several narrow gaps, of up to 0.3 eV, and an optical one of 0.75 eV. A zero can also be false where the real crystal has a lower symmetry."}, "notes": ["The calculation keeps the crystal's symmetry, so it could miss a gap that needs orbitals or charges to order, or atoms to pair.", "The remaining notes are on the crystal's structure and ground state.", "Nearly all the compounds of Po from which the hull is built are copies of like elements' compounds, so a missing competing phase is likelier than usual."], "caution": "The crystal's structure or ground state is in some doubt; see the notes after the results.", "values": {"band_gap_eV": 0.0, "band_gap_with_spin_orbit_eV": 0.0}, "structure": {"cell": {"a": 4.275, "c": 30.493}, "sites": [["Sb", "6c", 0, 0, 0.3906], ["Po", "6c", 0, 0, 0.2167], ["Se", "3a", 0, 0, 0]], "relaxed_in": "r²SCAN+rVV10", "starting_structure": "a guess, made by putting other elements into another crystal's structure, with its cell estimated from like compounds, by learned potentials and a fit to DFT's volumes"}, "ground_state": {"method": "r²SCAN+rVV10", "program": "dft", "energy_above_hull_meV_per_atom": 0, "band_gap_eV": 0.0, "band_gap_with_spin_orbit_eV": 0.0, "magnetic_order": "none"}, "notes_on_the_results": {"notes": ["The bands touch, cross or nearly do, so any gap is under 0.05 eV.", "The band edges aren't followed once the gap has closed, so how far the bands overlap or have crossed is unknown.", "When HSE06 is made self-consistent with spin–orbit coupling, any gap is still under 0.05 eV.", "The remaining notes are on the crystal's structure and ground state.", "The ground state's bands, in r²SCAN+rVV10, touch or overlap only slightly, and that functional can close a real gap."]}, "run_times": {"this_property": ["HSE06 single point with band energies, 2 runs (5 atoms, 100 k-points): 23 s (bands at 18 k-points) and 35 s (bands at 9 k-points) on 16 vCPUs.", "HSE06+SOC single point with band energies (5 atoms, 100 k-points, bands at 3 k-points): 71 min on 16 vCPUs (Intel Xeon).", "Together these used 19 vCPU-hours."]}}